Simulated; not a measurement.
{"formula": "InTaO4", "space_group": "I4_1md", "property": "spontaneous polarisation and its reversal", "method": {"name": "r²SCAN, by the Berry phase along a path from a relaxed non-polar structure, at 0 K", "program": "The DFT code, with our own scripts for that structure, the path, the branch and the barrier", "known_error": "In our tests on 22 ferroelectric phases, the polarisation at 0 K was typically 28% from the one measured at finite temperature and usually too high, by half or more in all five with barriers under 5 meV per atom. At worst it was 6.6 times the measured one in SrBi₂Ta₂O₉ and 3.5 times in Sn₂P₂S₆, or 1.9 and 2.3 times other published values, which we took up only after seeing those misses. No measurement tests the barrier or the field."}, "notes": ["The polarisation by this route is the change from the reference, a non-polar structure halfway to the reversed crystal, on the one branch that the Berry phase follows over 10 points of a path from there to the crystal, which are interpolated and not relaxed. It is the charge that this route carries, and one that moves other atoms, or turns whole molecules, can give another size or the opposite sign.", "The reference was relaxed with its symmetry held, and is given with its own axes, origin and order of sites.", "The shifts of the crystal's sites run from the reference to the crystal, and are measured from the mean of the O atoms.", "The ideal field comes from the path's steepest slope of the energy against the polarisation, with the whole crystal turning over at once. Real crystals switch at far lower fields, by moving the walls between domains, if they don't break down first.", "References were sought only in the crystal's primitive cell. An antipolar order that needs a larger cell wasn't tried, and could lie far lower, even below the crystal.", "The values leave out spin–orbit coupling.", "The remaining notes are on the crystal's structure and ground state.", "In a wide-gap oxide of Ti, V, Nb, Ta, Mo or W, the gap in r²SCAN is typically 0 to 15% below the measured edge of absorption, by our tests."], "caution": "Some of these results are doubtful; see the notes after them.", "values": {"spontaneous_polarisation_μC_per_cm2": null, "switching_barrier_upper_bound_meV_per_atom": 243, "polar_well_depth_upper_bound_meV_per_atom": 184, "ideal_switching_field_upper_bound_MV_per_cm": 70.4, "polarisation_by_this_route_μC_per_cm2": 121, "its_components_along_the_axes_μC_per_cm2": {"c": 121}, "quanta_between_branches_μC_per_cm2": {"c": 69.7}, "shifts_along_the_polarisation_Å": {"In": 0.78, "Ta": 0.73, "O1": 0.43, "O2": -0.43}, "reference_band_gap_eV": 3.89, "reference_energy_above_the_crystal_meV_per_atom": 184, "reference_structure": {"space_group": "I4_1/amd", "origin_choice": 2, "cell": {"a": 6.929, "c": 6.792}, "sites": [["In", "4a", 0, 0.75, 0.125], ["Ta", "4b", 0, 0.25, 0.375], ["O", "16h", 0, 0.0435, 0.2037]]}}, "structure": {"cell": {"a": 6.779, "c": 6.429}, "sites": [["In", "4a", 0, 0, 0], ["Ta", "4a", 0, 0, 0.4913], ["O", "8b", 0, 0.1941, 0.2743], ["O", "8b", 0, 0.1989, 0.7317]], "relaxed_in": "r²SCAN", "starting_structure": "a calculated one from the Alexandria database"}, "ground_state": {"method": "r²SCAN", "program": "dft", "energy_above_hull_meV_per_atom": 64, "magnetic_order": "none"}, "notes_on_the_results": {"notes": ["The polarisation is given as this route's and not as the crystal's, since the crystal nearly has a centre of symmetry but for the order of its elements. The route takes ions to other sites, and the crystal's own distortion may give far less.", "The path has a hump, 52% of the way from the crystal to the reference. It may be far smaller or absent on a better path, and another route could be easier. Without the hump, the barrier would be the reference's own height.", "The path has a gap at every point that was calculated.", "Another reference, in space group I4_1/amd, lies 727 meV per atom above the crystal. It gives no polarisation, since it has no gap, or one under 0.15 eV, in r²SCAN (whose gaps are usually too narrow).", "The search went on to far references, which take a large shear, or a shift of over 1.2 Å for some atom or 0.56 Å as a root mean square, but any that DFT was given couldn't be relaxed, or changed too far as it relaxed.", "The remaining notes are on the crystal's structure and ground state.", "The crystal lies 64 meV per atom above another structure of this formula, a measured one (COD 4329321) in space group P2/c."]}, "run_times": {"this_property": ["r²SCAN relaxation, 5 runs (12 atoms): from 9 s (75 k-points, 2 steps) to 21 s (4×4×4 k-mesh, 13 steps) on 4 vCPUs (AMD EPYC), summing to 71 s.", "r²SCAN single point, 3 runs (12 atoms): from 10 s to 12 s (both of those: 256 k-points) on 4 vCPUs (AMD EPYC), summing to 32 s.", "r²SCAN single point with band energies, 6 runs (12 atoms): from 6 s (4×4×4 k-mesh, bands at 3 k-points) to 12 s (192 k-points, bands at 96 k-points) on 4 vCPUs (AMD EPYC), summing to 55 s.", "r²SCAN single point with band energies (12 atoms, 192 k-points, bands at 427 k-points): 18 s on 16 vCPUs (AMD EPYC).", "r²SCAN single point with Berry-phase polarisation, 12 runs (12 atoms, 5×5×5 k-mesh): 8 to 10 s each on 4 vCPUs (AMD EPYC), summing to 1.8 min.", "Together these used 22 vCPU-minutes."]}}